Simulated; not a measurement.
{"material": "amorphous Ge₀.₉Sm₀.₁O₁.₉₅ on GaN", "family": "amorphous insulators on GaN and silicon carbide", "design": {"channel": "GaN", "host": "Ge", "guest": "Sm", "share": 0.1, "nitrogen": 0}, "what": "one cell of amorphous Ge₀.₉Sm₀.₁O₁.₉₅", "formula": "Sm4Ge34O74", "method": "Quenched from the melt with the learned potential PET-MAD, which also gave the vibrations, and relaxed with its cell in r²SCAN (our DFT code). The gap with vibrations is from one snapshot, so its difference from the gap at rest is noisy. A gap is at Γ. It passes over one filled level for every 20 anions, and up to as many empty ones that are spread over fewer than ten atoms. The optical permittivity is from r²SCAN in VASP.", "check_against_measurements": {"summary": "Barriers for holes were compared with 18 photoemission values from three groups, mostly of simple oxides on GaN. A change of insulator within one group's values was 0.63 eV off, against 1.03 eV for predicting no change, but among the metal oxides alone it was hardly better than predicting no change. Barriers for electrons failed the same check (1.6 eV off, no better than no change), and oxynitrides, the interface's own dipole and the other properties are unchecked.", "properties": {"barrier for holes": {"bar": "missed, with an error in a change of 0.63 eV, where 0.5 was allowed and predicting no change gives 1.03", "least_change_taken_as_resolved": "0.65 eV"}}, "failed": {"barrier for electrons": "an error in a change of 1.63 eV, against a bar of 0.50 and 1.60 for predicting no change"}}, "known_limit": "Against 12 measured cases on GaN and SiC, ten of this method's conduction edges were within about 0.8 eV, as often high as low. MgO's was about 3 eV too low, and that of an oxide of Al and Ti 1.5 eV too high. So a change in the barrier for electrons between insulators was no better than predicting none. Where our DFT code holds a lanthanide's 4f shell in the core, it uses pslibrary's PAW files with an added f projector. That projector was set by agreement with VASP, so a repeat in VASP isn't wholly independent.", "caveats": ["The learned potential treated Sm as Y. DFT has Sm with its 4f shell in the core, so the edges leave out any 4f levels.", "By our own rule, a cell is partly crystallised if its cations' strongest Bragg peak is over half a perfect crystal's. Glassy ones have 0.15 to 0.4 of it, and some lie between.", "The hybrid's gaps of these glasses can miss those of real films by about 2 eV either way. Silica's is 9.9 eV against a measured 8.9 (Afanas'ev and Stesmans, 2000), and MgO's barriers on GaN are 2.3 eV for holes and 0.1 for electrons, against a measured 1.2 and 2.8 (Supardan and colleagues, 2019)."], "quench_ps": 14.1, "partly_crystallised": false, "density_g_cm3": 3.698, "optical_permittivity_zz": 2.548, "gap_ev": {"r2scan": 3.173, "hse06": 4.322, "dielectric_dependent_pbe0": 6.551, "dielectric_dependent_pbe0_with_vibrations": 6.303}, "cations": {"Ge": {"anions_around": 4.088, "median_bond_angstrom": 1.754}, "Sm": {"anions_around": 6.75, "median_bond_angstrom": 2.411}}, "largest_force_left_ev_angstrom": 0.034, "structure_from_learned_potential": {"lattice_angstrom": [[12.411, 0.0, 0.0], [0.0, 12.411, 0.0], [0.0, 0.0, 12.411]], "sites_fractional": [["O", 0.2041, 0.2127, 0.7438], ["O", 0.0248, 0.0788, 0.7849], ["O", 0.5502, 0.8653, 0.4033], ["O", 0.6468, 0.1396, 0.3723], ["Ge", 0.7368, 0.0449, 0.7802], ["Ge", 0.1394, 0.9308, 0.2347], ["Ge", 0.0626, 0.2093, 0.7536], ["Ge", 0.6923, 0.3713, 0.9669], ["O", 0.1182, 0.4337, 0.4591], ["O", 0.1964, 0.5501, 0.8777], ["O", 0.5472, 0.2904, 0.7262], ["Ge", 0.3564, 0.062, 0.3322], ["O", 0.9446, 0.6771, 0.1908], ["O", 0.5022, 0.9227, 0.6292], ["O", 0.7946, 0.0793, 0.6564], ["Sm", 0.9141, 0.7715, 0.9944], ["Ge", 0.0948, 0.457, 0.3245], ["O", 0.818, 0.0949, 0.8831], ["O", 0.3359, 0.7914, 0.7193], ["Ge", 0.138, 0.0888, 0.0442], ["O", 0.0899, 0.1895, 0.3516], ["Ge", 0.8358, 0.6961, 0.2913], ["O", 0.9525, 0.0672, 0.4911], ["Ge", 0.9838, 0.0982, 0.3564], ["O", 0.7876, 0.8574, 0.0643], ["O", 0.5611, 0.6477, 0.3275], ["Ge", 0.3424, 0.707, 0.6052], ["O", 0.5877, 0.8193, 0.1786], ["O", 0.6564, 0.4871, 0.8938], ["O", 0.8825, 0.6866, 0.4256], ["O", 0.4036, 0.0367, 0.4617], ["O", 0.0787, 0.722, 0.0383], ["O", 0.9561, 0.9039, 0.8989], ["Ge", 0.7647, 0.2187, 0.3717], ["O", 0.2332, 0.6556, 0.5301], ["O", 0.4697, 0.8793, 0.8627], ["O", 0.8896, 0.4732, 0.7835], ["O", 0.3665, 0.3679, 0.6079], ["O", 0.4025, 0.6531, 0.8974], ["Ge", 0.5047, 0.7424, 0.8659], ["Ge", 0.8161, 0.6778, 0.5466], ["Ge", 0.5408, 0.2047, 0.8346], ["O", 0.2476, 0.9731, 0.3132], ["O", 0.7639, 0.7987, 0.6027], ["O", 0.8065, 0.2448, 0.5029], ["O", 0.5742, 0.2223, 0.1763], ["O", 0.6891, 0.0214, 0.1846], ["O", 0.7808, 0.6808, 0.8093], ["Ge", 0.5693, 0.5668, 0.5701], ["O", 0.5475, 0.5038, 0.6922], ["Ge", 0.6185, 0.3486, 0.2173], ["Ge", 0.4534, 0.9085, 0.496], ["O", 0.0345, 0.3044, 0.8547], ["O", 0.1552, 0.5598, 0.1085], ["O", 0.3419, 0.8209, 0.5012], ["O", 0.3218, 0.5801, 0.688], ["O", 0.8689, 0.1568, 0.2984], ["Ge", 0.0913, 0.6671, 0.1814], ["Ge", 0.1037, 0.5892, 0.9755], ["O", 0.1416, 0.7897, 0.2475], ["Sm", 0.2643, 0.711, 0.3657], ["Ge", 0.5172, 0.7781, 0.2923], ["O", 0.2208, 0.0816, 0.933], ["Ge", 0.9487, 0.0394, 0.8987], ["O", 0.9228, 0.6426, 0.6345], ["O", 0.4662, 0.0371, 0.2462], ["O", 0.7311, 0.3393, 0.3036], ["Ge", 0.9123, 0.6112, 0.7688], ["O", 0.5116, 0.4313, 0.2489], ["O", 0.7271, 0.9047, 0.7996], ["O", 0.686, 0.4084, 0.1047], ["Ge", 0.2894, 0.1291, 0.8217], ["Ge", 0.1907, 0.2374, 0.2648], ["O", 0.3832, 0.7743, 0.2648], ["O", 0.3261, 0.0225, 0.7381], ["Ge", 0.4095, 0.9112, 0.7369], ["O", 0.3148, 0.1948, 0.3181], ["O", 0.1494, 0.959, 0.099], ["O", 0.5466, 0.4734, 0.4665], ["Ge", 0.705, 0.6151, 0.9276], ["Ge", 0.7057, 0.7884, 0.7287], ["Sm", 0.2677, 0.4799, 0.5248], ["Ge", 0.8855, 0.1554, 0.5797], ["Ge", 0.3272, 0.5563, 0.8267], ["Ge", 0.4892, 0.529, 0.3495], ["O", 0.0016, 0.6593, 0.8624], ["O", 0.6076, 0.7098, 0.9583], ["O", 0.5794, 0.7286, 0.7423], ["O", 0.7636, 0.5865, 0.2515], ["Ge", 0.9429, 0.401, 0.8931], ["O", 0.1262, 0.5994, 0.3085], ["O", 0.003, 0.109, 0.0102], ["Ge", 0.4552, 0.3967, 0.7082], ["O", 0.6149, 0.2598, 0.9428], ["O", 0.7086, 0.5905, 0.5651], ["O", 0.603, 0.0842, 0.7978], ["O", 0.8334, 0.3502, 0.9685], ["Ge", 0.592, 0.0999, 0.2466], ["O", 0.4073, 0.1863, 0.8741], ["O", 0.1795, 0.1867, 0.1338], ["O", 0.0181, 0.9792, 0.2886], ["O", 0.3904, 0.43, 0.8329], ["Sm", 0.8589, 0.489, 0.1496], ["O", 0.9808, 0.2397, 0.6426], ["O", 0.4746, 0.671, 0.5529], ["Ge", 0.7135, 0.8818, 0.176], ["O", 0.8134, 0.6098, 0.0112], ["O", 0.3524, 0.547, 0.3757], ["O", 0.194, 0.3754, 0.2591], ["O", 0.9733, 0.4376, 0.2614], ["O", 0.0013, 0.4833, 0.9919], ["O", 0.7859, 0.8276, 0.2879]]}, "structure_after_r2scan": {"lattice_angstrom": [[12.162, 0.073, 0.214], [0.073, 12.437, -0.151], [0.214, -0.151, 12.637]], "sites_fractional": [["O", 0.2013, 0.2155, 0.7416], ["O", 0.0303, 0.074, 0.7818], ["O", 0.5523, 0.8626, 0.4052], ["O", 0.6324, 0.1467, 0.3781], ["Ge", 0.7385, 0.0449, 0.7796], ["Ge", 0.1377, 0.9308, 0.2294], ["Ge", 0.0571, 0.2054, 0.7502], ["Ge", 0.6809, 0.3777, 0.972], ["O", 0.1096, 0.4433, 0.4595], ["O", 0.2078, 0.5359, 0.88], ["O", 0.5637, 0.2904, 0.7243], ["Ge", 0.3493, 0.0539, 0.3358], ["O", 0.946, 0.6734, 0.1877], ["O", 0.5073, 0.9285, 0.6265], ["O", 0.7924, 0.0791, 0.655], ["Sm", 0.92, 0.7678, 0.9899], ["Ge", 0.0944, 0.459, 0.3261], ["O", 0.8205, 0.0952, 0.879], ["O", 0.3437, 0.7945, 0.7247], ["Ge", 0.1394, 0.0908, 0.0433], ["O", 0.0845, 0.1916, 0.3471], ["Ge", 0.8417, 0.6953, 0.2958], ["O", 0.9489, 0.0694, 0.4843], ["Ge", 0.9773, 0.1007, 0.3513], ["O", 0.7947, 0.8627, 0.0716], ["O", 0.5552, 0.6443, 0.3178], ["Ge", 0.3448, 0.7092, 0.6111], ["O", 0.5908, 0.816, 0.183], ["O", 0.6452, 0.4932, 0.9025], ["O", 0.8983, 0.6924, 0.424], ["O", 0.3956, 0.0346, 0.4628], ["O", 0.0896, 0.7119, 0.0346], ["O", 0.9603, 0.9005, 0.8903], ["Ge", 0.7535, 0.2233, 0.3764], ["O", 0.2292, 0.6595, 0.5461], ["O", 0.4727, 0.889, 0.8597], ["O", 0.8861, 0.4691, 0.785], ["O", 0.3756, 0.3659, 0.6118], ["O", 0.4032, 0.6608, 0.8981], ["Ge", 0.5046, 0.7513, 0.8633], ["Ge", 0.8279, 0.672, 0.5427], ["Ge", 0.5413, 0.2104, 0.8319], ["O", 0.2366, 0.9673, 0.3207], ["O", 0.7785, 0.7913, 0.6084], ["O", 0.7974, 0.2465, 0.5053], ["O", 0.57, 0.2147, 0.1798], ["O", 0.6943, 0.0192, 0.2008], ["O", 0.7846, 0.6785, 0.8099], ["Ge", 0.5743, 0.5671, 0.5596], ["O", 0.567, 0.5006, 0.6779], ["Ge", 0.6073, 0.3432, 0.2202], ["Ge", 0.4536, 0.9105, 0.4989], ["O", 0.023, 0.2956, 0.8553], ["O", 0.1581, 0.5493, 0.1081], ["O", 0.341, 0.8244, 0.5133], ["O", 0.3315, 0.5831, 0.692], ["O", 0.8604, 0.1605, 0.3003], ["Ge", 0.0948, 0.6621, 0.1783], ["Ge", 0.1127, 0.5775, 0.9775], ["O", 0.1367, 0.7902, 0.2393], ["Sm", 0.2486, 0.7225, 0.379], ["Ge", 0.5155, 0.7781, 0.2949], ["O", 0.2232, 0.0845, 0.9304], ["Ge", 0.9522, 0.0359, 0.895], ["O", 0.9272, 0.6236, 0.6295], ["O", 0.4643, 0.0273, 0.2509], ["O", 0.7206, 0.34, 0.3046], ["Ge", 0.9173, 0.6044, 0.7643], ["O", 0.4953, 0.4249, 0.2527], ["O", 0.7307, 0.9053, 0.7979], ["O", 0.6723, 0.4071, 0.1098], ["Ge", 0.2869, 0.1348, 0.8179], ["Ge", 0.1893, 0.2373, 0.2617], ["O", 0.3779, 0.7825, 0.2762], ["O", 0.327, 0.0268, 0.7349], ["Ge", 0.4142, 0.9165, 0.7361], ["O", 0.3111, 0.1862, 0.3132], ["O", 0.1647, 0.965, 0.0996], ["O", 0.5386, 0.475, 0.4597], ["Ge", 0.7022, 0.6191, 0.9296], ["Ge", 0.7132, 0.7857, 0.7313], ["Sm", 0.2662, 0.4787, 0.531], ["Ge", 0.8797, 0.1569, 0.5761], ["Ge", 0.3397, 0.5575, 0.8265], ["Ge", 0.4803, 0.5306, 0.3475], ["O", 0.0096, 0.6495, 0.853], ["O", 0.6089, 0.7238, 0.9533], ["O", 0.5828, 0.7297, 0.7409], ["O", 0.7658, 0.5858, 0.2649], ["Ge", 0.9377, 0.4015, 0.8928], ["O", 0.1225, 0.6006, 0.3049], ["O", 0.0019, 0.101, 0.0094], ["Ge", 0.4715, 0.3972, 0.7019], ["O", 0.6061, 0.2659, 0.9429], ["O", 0.714, 0.5914, 0.5344], ["O", 0.6017, 0.0853, 0.8016], ["O", 0.8253, 0.3583, 0.9719], ["Ge", 0.5878, 0.0973, 0.2541], ["O", 0.4023, 0.1993, 0.8653], ["O", 0.1722, 0.1943, 0.1302], ["O", 0.0106, 0.9831, 0.277], ["O", 0.4123, 0.436, 0.8289], ["Sm", 0.8564, 0.482, 0.1517], ["O", 0.9769, 0.2361, 0.642], ["O", 0.4789, 0.6734, 0.5528], ["Ge", 0.7177, 0.8802, 0.1843], ["O", 0.8077, 0.6098, 0.0133], ["O", 0.3422, 0.5549, 0.3792], ["O", 0.2013, 0.3747, 0.2662], ["O", 0.9753, 0.4318, 0.2625], ["O", 0.0024, 0.4803, 0.989], ["O", 0.7888, 0.826, 0.2925]]}, "run_times": ["r²SCAN and HSE06 on the channel's crystal in our DFT code (4 atoms): 11 s on 16 vCPUs (Intel Xeon).", "melt, quench and vibrations of the glass with PET-MAD, 6 runs (112 atoms): 1,906 to 2,384 s each on 4 vCPUs (AMD EPYC).", "r²SCAN relaxation of the glass in our DFT code, 6 runs (112 atoms): 360 to 1,316 s each on 16 vCPUs (Intel Xeon).", "levels of the glass in our DFT code, once with HSE06 and twice with dielectric-dependent PBE0, 6 runs (112 atoms): 482 to 1,051 s each on 16 vCPUs (AMD EPYC, Intel Xeon).", "melt and quench of the insulator on the channel with PET-MAD, 10 runs (295 atoms): 1,240 to 2,036 s each on 16 vCPUs (AMD EPYC).", "r²SCAN relaxation of the stack in our DFT code, 10 runs (385 atoms): 496 to 1,455 s each on 16 vCPUs (Intel Xeon)."]}